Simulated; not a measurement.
{"formula": "Sr(BF4)Br", "space_group": "Pmn2_1", "property": "effective masses", "method": {"name": "r²SCAN without spin–orbit coupling or phonons, as the bare bands' conductivity masses, averaged over each edge's carriers at 300 K", "program": "The DFT code and BoltzTraP2 26.3.1", "known_error": "In our tests against HSE06 with spin–orbit coupling, r²SCAN's mean masses were 8% off for the electrons of 12 semiconductors and 13% off for the holes of nine, which were mostly too light."}, "notes": ["A carrier's mass is the harmonic mean over directions.", "The distance to the next band is the least at one k-point, among the states within 0.1 eV of the edge.", "Spin–orbit coupling splits a degenerate valence top, and can make the holes' density-of-states mass lighter.", "Values are capped at 50 mₑ. A heavier mass is only rough, and the interpolation's noise can make it far too light.", "Coordinates of k are in the reciprocal axes of the conventional cell.", "The remaining notes are on the crystal's structure and ground state.", "The gap of a halide in r²SCAN is typically 25 to 35% too narrow, by our tests."], "caution": "The crystal's structure or ground state is in some doubt; see the notes after the results.", "values": {"electron_mass_mₑ": 0.54, "electron_masses_by_direction_mₑ": {"along c": 0.49, "along a": 0.56, "along b": 0.57}, "electron_density_of_states_mass_mₑ": 0.53, "effective_density_of_conduction_states_at_300_K_per_cm3": 9.6e+18, "conduction_bottom_at": "Γ", "distance_to_the_next_conduction_band_eV": 0.3, "hole_mass_mₑ": 1.3, "hole_masses_by_direction_mₑ": {"along a": 0.69, "along c": 1.2, "along b": "over 50"}, "hole_density_of_states_mass_mₑ": 8.4, "effective_density_of_valence_states_at_300_K_per_cm3": 6.1e+20, "valence_top_at": "zone-boundary point k = (0.5, 0.5, 0.5)", "distance_to_the_next_valence_band_eV": 0.0}, "structure": {"cell": {"a": 5.248, "b": 9.154, "c": 4.51}, "sites": [["Sr", "2a", 0, 0.212, 0], ["B", "2a", 0, 0.626, -0.0702], ["Br", "2a", 0, 0.9691, 0.5042], ["F", "2a", 0, 0.4829, 0.0365], ["F", "2a", 0, 0.6284, 0.6218], ["F", "4b", 0.222, 0.6985, 0.0305]], "relaxed_in": "r²SCAN", "starting_structure": "a calculated one, made by putting other elements into a structure from the Materials Project or the Crystallography Open Database and relaxing it with the learned potential PET-OMat"}, "ground_state": {"method": "r²SCAN", "program": "dft", "energy_above_hull_meV_per_atom": 14, "magnetic_order": "none"}, "notes_on_the_results": {"notes": ["Holes, whose edge lies at the zone-boundary point k = (0.5, 0.5, 0.5): 0.69 mₑ along a, 1.16 along c and over 220 along b, with a harmonic mean of 1.29. Their density-of-states mass, with all bands and valleys, is 8.41 mₑ. Two bands meet at the edge, to within 5 meV.", "The remaining notes are on the crystal's structure and ground state.", "The crystal's relaxation moved far from the starting structure."]}, "run_times": {"this_property": ["r²SCAN single point with band energies, 2 runs (14 atoms, 48 k-points): 6 s (bands at 1 k-point) and 27 s (bands at 56 k-points) on 4 vCPUs.", "r²SCAN single point with band energies, 5 runs (14 atoms, 48 k-points): from 9 s (bands at 251 k-points) to 51 s (bands at 248 k-points) on 16 vCPUs, summing to 1.8 min.", "BoltzTraP2, band interpolation and Boltzmann transport (14 atoms, 4 bands, 797 irreducible k-points): 20 s on 4 vCPUs (Intel Xeon).", "Together these used 32 vCPU-minutes."]}}